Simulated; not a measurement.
{"material": "amorphous SiO₂/largely crystalline HfO₂ with an oxide layer of Tl", "family": "dipole layers between amorphous silica and largely crystalline hafnia", "design": {"dopant": "Tl", "codopant": null, "share": 50}, "added_cations_1e14_per_cm2": {"Tl": 7.26}, "method": "Learned potentials made this structure. NEP89 quenched the two films, and PET-MAD relaxed them, and then, with every mass set to 25 u, melted the middle of the stack at 5000 K, held it at 3200 K for 4.5 ps, cooled it to 1400 K in 9 ps and then to 100 K, and relaxed it. r²SCAN at 500 eV (PAW, Γ point, dipole correction) then relaxed it for up to 12 steps, towards 0.12 eV/Å. Atoms tagged 0 stayed where the potentials put them, and those tagged 2 moved as one body. The undoped stacks' and crystalline oxides' values were calculated beforehand in the DFT code, with the same PAW files. A threshold shift is the vacuum step of a blank, which is the same stack with a layer of HfO₂, less this stack's.", "check_against_measurements": "This method missed its check: for six elements, differences between mean shifts were 0.32 V off, where 0.25 was allowed and predicting no change gives 0.44. That supports a large change's direction, and not its size. The other quantities are unchecked. No measured shift was compared for Tl.", "limits": "There is no silicon channel, gate metal or fixed charge, and the layer was put at the interface by hand. The potentials have no explicit long-range electrostatics. PET-MAD's energies favour large dipoles more than r²SCAN's do, so it probably exaggerates differences between layers. The slab's free faces can set its gap. The melt's height is fixed by an assumed volume for each oxide, which the added thickness mostly repeats.", "note": "This is one small glass. Its step scatters from glass to glass by 0.6 to 1.2 V, depending on the layer, so only the mean of many is a prediction. A state's shares are as the DFT code divides it among the atoms, and another division would give other shares.", "zero_of_the_shifts": "The blank only adds HfO₂ to HfO₂, which should shift nothing, yet its vacuum step lies 0.26 ± 0.05 V from that of the stack with no layer, for an unknown cause. So the zero of these shifts is unsure by about that much, and those from the blank were mostly more negative than the measured ones.", "threshold_shift_of_all_cells_V": {"mean": -1.111, "standard_error": 0.082, "cells": 122, "mean_from_the_stack_with_no_layer": -0.859}, "r2SCAN": {"vacuum_step_hafnia_less_silica_eV": -0.573, "slab_gap_eV": 3.122, "highest_filled_state_shares": {"O": 0.54, "Si": 0.02, "Hf": 0.02, "Tl": 0.42}, "lowest_empty_state_shares": {"O": 0.28, "Si": 0.01, "Hf": 0.02, "Tl": 0.69}, "threshold_shift_V": -0.998, "largest_force_left_eV_per_angstrom": 0.065, "dopants": {"Tl": {"effective_coordination_number": 2.64, "oxygen_bond_angstrom": 2.574, "share_of_its_oxygens_on_Si": 0.47, "share_of_its_oxygens_on_Hf": 0.59}}, "Si_O_Si_bridges": 45, "oxygens_on_one_Si": 6, "O_O_bonds": 0}, "structure_from_the_learned_potentials": {"cell_angstrom": [10.5, 10.5, 29.0], "elements": "O Si Si O O Si Si O O Si O O O O O O Si Si O O O O O Si O O O O O Si O O Si Si Si O O O O O Si O Si O O Si O Si O O O O O O Si Si Si O Si O Si O O O O O Si Si Si O O O O O O O Hf O O Hf Hf O Hf O Hf O O Hf O O O Hf O O Hf O Hf O O Hf O O O O Hf O O O Hf Hf O O O Hf O Hf O Hf O O O Hf O Hf O Hf O O O Hf O O Hf O O Hf O Hf O O O Hf O O O O Tl Tl Tl Tl O Tl Tl Tl O Tl", "tags": "011101101001001000001100111100000101100011010011010001100011010011011000122121121211212112122221111211222212211222212111211221121211122122112122111111111111", "positions_angstrom": [[3.617, 1.126, 7.313], [10.48, 0.27, 11.561], [7.727, 1.014, 11.71], [7.761, 0.795, 10.058], [2.63, 7.328, 5.486], [6.984, 6.484, 11.819], [2.692, 1.396, 11.485], [6.095, 4.151, 5.723], [2.049, 6.437, 15.516], [1.507, 3.139, 6.109], [9.418, 0.23, 5.94], [2.19, 8.527, 9.876], [2.141, 4.634, 5.87], [0.182, 6.115, 5.932], [6.298, 3.238, 10.133], [10.441, 2.784, 5.777], [6.279, 2.517, 5.914], [1.749, 6.162, 6.262], [7.219, 9.412, 6.792], [8.988, 1.961, 7.863], [3.214, 10.36, 11.663], [9.08, 0.332, 12.359], [2.459, 2.173, 5.212], [8.832, 9.543, 6.893], [7.11, 4.896, 12.187], [4.599, 8.423, 10.984], [0.274, 6.559, 10.851], [2.374, 7.776, 12.23], [9.32, 8.074, 6.497], [2.61, 7.685, 8.582], [4.846, 8.746, 6.253], [6.202, 2.205, 7.512], [6.778, 5.261, 6.714], [0.549, 6.967, 15.068], [9.443, 6.507, 6.868], [10.333, 0.954, 10.085], [8.096, 2.597, 11.889], [1.699, 2.822, 7.704], [9.465, 6.393, 8.5], [7.808, 2.2, 5.462], [0.725, 7.654, 12.012], [5.866, 6.279, 10.601], [3.26, 8.761, 6.03], [8.816, 4.573, 10.246], [5.09, 1.649, 5.197], [9.194, 1.832, 6.238], [2.785, 1.739, 9.857], [3.067, 8.841, 11.212], [9.324, 9.931, 8.391], [8.282, 7.016, 10.954], [3.969, 6.852, 8.896], [2.619, 8.9, 7.507], [6.53, 4.688, 8.214], [0.324, 9.178, 11.612], [7.568, 3.838, 11.039], [3.077, 2.262, 8.34], [6.088, 8.315, 7.159], [6.265, 6.781, 6.669], [9.353, 6.126, 10.105], [1.178, 1.216, 12.124], [3.602, 1.123, 5.682], [3.452, 2.52, 12.312], [8.343, 5.433, 6.369], [1.749, 6.509, 7.87], [6.408, 0.587, 12.454], [0.271, 7.147, 13.444], [5.746, 3.326, 8.591], [9.064, 0.858, 9.088], [5.157, 7.461, 9.819], [5.972, 8.356, 8.792], [3.092, 10.142, 5.179], [4.138, 3.494, 8.44], [6.552, 2.671, 20.209], [0.288, 7.91, 21.797], [0.337, 9.661, 23.752], [9.122, 4.175, 19.054], [1.702, 9.659, 22.277], [6.571, 7.351, 13.059], [4.49, 6.228, 19.07], [6.951, 2.652, 22.296], [0.78, 7.815, 19.538], [5.54, 0.907, 21.807], [2.406, 2.531, 17.856], [4.064, 2.26, 19.307], [9.543, 4.403, 23.388], [4.605, 6.174, 16.392], [8.395, 9.657, 23.817], [0.487, 4.546, 19.624], [1.411, 0.761, 17.987], [8.063, 4.402, 22.009], [8.293, 3.437, 16.608], [6.951, 6.153, 22.295], [3.138, 9.657, 23.811], [8.397, 6.156, 23.817], [1.702, 2.658, 22.274], [6.79, 9.476, 20.2], [8.165, 7.764, 19.363], [3.103, 2.499, 16.072], [9.635, 6.604, 19.897], [6.954, 9.654, 22.291], [1.476, 9.614, 20.24], [6.251, 8.088, 18.153], [5.581, 2.652, 23.768], [5.536, 4.402, 21.809], [1.701, 6.159, 22.277], [2.817, 7.909, 21.993], [9.706, 9.137, 19.074], [8.066, 7.904, 22.004], [9.541, 7.905, 23.387], [9.524, 4.945, 17.063], [6.795, 6.46, 20.153], [5.537, 7.898, 21.808], [8.396, 2.652, 23.821], [9.543, 0.906, 23.386], [5.582, 6.151, 23.768], [5.077, 8.121, 19.788], [0.286, 4.408, 21.796], [5.522, 0.787, 19.613], [6.48, 1.173, 17.979], [2.451, 7.914, 18.255], [0.338, 2.658, 23.753], [4.793, 4.093, 19.731], [6.059, 4.202, 18.23], [4.284, 4.406, 23.389], [5.581, 9.655, 23.758], [6.089, 6.14, 17.673], [1.706, 6.114, 20.277], [2.82, 0.907, 21.991], [0.652, 3.516, 17.405], [4.285, 7.905, 23.389], [2.935, 4.396, 18.615], [8.141, 6.484, 17.534], [0.267, 0.65, 19.605], [2.816, 4.411, 21.993], [0.337, 6.156, 23.754], [7.715, 2.711, 18.418], [0.291, 0.912, 21.795], [4.286, 0.905, 23.388], [4.22, 9.816, 19.461], [1.206, 2.621, 20.046], [8.068, 0.905, 22.001], [2.751, 6.156, 17.497], [3.139, 2.658, 23.804], [3.139, 6.16, 23.809], [0.241, 8.367, 15.799], [9.992, 5.771, 15.351], [5.514, 9.358, 13.756], [2.536, 9.607, 16.388], [9.948, 1.435, 16.231], [3.193, 4.64, 11.055], [9.172, 1.388, 18.718], [8.448, 8.791, 15.825], [5.297, 2.39, 14.221], [1.667, 3.415, 14.42], [0.678, 5.978, 17.987], [4.262, 6.024, 14.053]]}, "structure_after_r2SCAN": {"cell_angstrom": [10.5, 10.5, 29.0], "elements": "O Si Si O O Si Si O O Si O O O O O O Si Si O O O O O Si O O O O O Si O O Si Si Si O O O O O Si O Si O O Si O Si O O O O O O Si Si Si O Si O Si O O O O O Si Si Si O O O O O O O Hf O O Hf Hf O Hf O Hf O O Hf O O O Hf O O Hf O Hf O O Hf O O O O Hf O O O Hf Hf O O O Hf O Hf O Hf O O O Hf O Hf O Hf O O O Hf O O Hf O O Hf O Hf O O O Hf O O O O Tl Tl Tl Tl O Tl Tl Tl O Tl", "tags": "011101101001001000001100111100000101100011010011010001100011010011011000122121121211212112122221111211222212211222212111211221121211122122112122111111111111", "positions_angstrom": [[3.617, 1.126, 7.313], [10.396, 0.237, 11.513], [7.648, 0.969, 11.675], [7.717, 0.791, 10.014], [2.63, 7.328, 5.486], [7.004, 6.492, 11.838], [2.619, 1.384, 11.473], [6.095, 4.151, 5.723], [1.471, 6.204, 15.322], [1.507, 3.139, 6.109], [9.418, 0.23, 5.94], [2.156, 8.509, 9.868], [2.141, 4.634, 5.87], [0.182, 6.115, 5.932], [6.265, 3.245, 10.138], [10.441, 2.784, 5.777], [6.279, 2.517, 5.914], [1.749, 6.162, 6.262], [7.219, 9.412, 6.792], [8.988, 1.961, 7.863], [3.177, 10.355, 11.626], [9.012, 0.3, 12.324], [2.459, 2.173, 5.212], [8.832, 9.543, 6.893], [7.111, 4.9, 12.19], [4.514, 8.364, 11.009], [0.286, 6.49, 10.781], [2.213, 7.833, 12.254], [9.32, 8.074, 6.497], [2.61, 7.685, 8.582], [4.846, 8.746, 6.253], [6.202, 2.205, 7.512], [6.778, 5.261, 6.714], [0.009, 6.809, 14.892], [9.443, 6.507, 6.868], [10.288, 0.996, 10.074], [8.026, 2.548, 11.89], [1.699, 2.822, 7.704], [9.465, 6.393, 8.5], [7.808, 2.2, 5.462], [0.586, 7.646, 11.924], [5.894, 6.307, 10.605], [3.26, 8.761, 6.03], [8.796, 4.527, 10.243], [5.09, 1.649, 5.197], [9.194, 1.832, 6.238], [2.753, 1.721, 9.841], [2.991, 8.828, 11.222], [9.324, 9.931, 8.391], [8.305, 6.987, 10.949], [3.969, 6.852, 8.896], [2.619, 8.9, 7.507], [6.53, 4.688, 8.214], [0.187, 9.143, 11.444], [7.539, 3.819, 11.064], [3.077, 2.262, 8.34], [6.088, 8.315, 7.159], [6.265, 6.781, 6.669], [9.338, 6.074, 10.089], [1.112, 1.121, 12.125], [3.602, 1.123, 5.682], [3.27, 2.548, 12.32], [8.343, 5.433, 6.369], [1.749, 6.509, 7.87], [6.336, 0.451, 12.34], [-0.044, 7.163, 13.29], [5.746, 3.326, 8.591], [9.03, 0.86, 9.078], [5.148, 7.464, 9.829], [5.972, 8.356, 8.792], [3.092, 10.142, 5.179], [4.138, 3.494, 8.44], [5.817, 2.448, 19.904], [-0.496, 7.713, 21.48], [-0.447, 9.464, 23.435], [8.371, 4.013, 18.707], [0.919, 9.463, 21.96], [6.622, 7.397, 13.058], [3.731, 5.97, 18.862], [6.168, 2.456, 21.979], [0.019, 7.632, 19.21], [4.756, 0.711, 21.49], [1.59, 2.293, 17.677], [3.27, 2.038, 19.076], [8.759, 4.207, 23.071], [3.934, 5.896, 16.242], [7.612, 9.46, 23.501], [-0.283, 4.372, 19.319], [0.586, 0.534, 17.683], [7.279, 4.206, 21.692], [7.47, 3.34, 16.306], [6.168, 5.957, 21.978], [2.354, 9.461, 23.495], [7.613, 5.96, 23.5], [0.918, 2.462, 21.958], [5.998, 9.301, 19.881], [7.402, 7.619, 19.066], [2.474, 2.237, 15.969], [8.87, 6.444, 19.567], [6.171, 9.458, 21.974], [0.699, 9.42, 19.928], [5.454, 7.873, 17.875], [4.798, 2.456, 23.451], [4.752, 4.206, 21.492], [0.918, 5.963, 21.96], [2.034, 7.713, 21.676], [8.93, 8.984, 18.792], [7.282, 7.708, 21.687], [8.758, 7.709, 23.07], [8.826, 4.766, 16.696], [6.051, 6.253, 19.804], [4.753, 7.702, 21.492], [7.612, 2.456, 23.504], [8.76, 0.71, 23.069], [4.798, 5.954, 23.451], [4.246, 7.929, 19.466], [-0.498, 4.211, 21.479], [4.768, 0.593, 19.292], [5.632, 1.078, 17.598], [1.814, 7.703, 18.056], [-0.445, 2.462, 23.436], [3.98, 3.883, 19.478], [5.24, 3.95, 17.972], [3.501, 4.21, 23.073], [4.797, 9.458, 23.442], [5.443, 5.891, 17.495], [0.927, 5.942, 19.969], [2.036, 0.71, 21.674], [-0.103, 3.319, 17.046], [3.501, 7.709, 23.073], [2.112, 4.169, 18.404], [7.437, 6.317, 17.215], [-0.562, 0.417, 19.3], [2.032, 4.215, 21.677], [-0.446, 5.96, 23.437], [6.969, 2.562, 18.123], [-0.493, 0.716, 21.479], [3.502, 0.709, 23.071], [3.452, 9.654, 19.115], [0.4, 2.414, 19.718], [7.285, 0.709, 21.684], [2.071, 5.929, 17.309], [2.355, 2.461, 23.487], [2.355, 5.963, 23.492], [-0.33, 8.15, 15.716], [9.37, 5.656, 15.02], [5.304, 9.411, 13.615], [1.909, 9.417, 16.178], [9.191, 1.247, 15.855], [3.286, 4.587, 11.061], [8.356, 1.19, 18.403], [7.854, 8.492, 15.442], [4.796, 2.051, 15.193], [1.228, 3.257, 14.154], [-0.047, 5.786, 17.682], [3.851, 6.153, 13.929]]}, "run_times": ["melt and quench of 2 cells with the learned potential PET-MAD, 64 runs (156 atoms): 1,839 to 5,260 s each on 4 vCPUs (AMD EPYC, Intel Xeon).", "r²SCAN relaxation, 122 runs (156 atoms): 89 to 1,435 s each on 16 vCPUs (AMD EPYC, Intel Xeon).", "HSE06 single point, 4 runs (156 atoms): 441 to 870 s each on 16 vCPUs (AMD EPYC, Intel Xeon)."]}